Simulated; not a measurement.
{"series": "Sn in place of Cu at the interfaces of CuAl2 (θ phase)", "what_changes": "the other material or the faces that meet", "about": "These values are gathered from the members' own records, and the series may have further members that aren't given here. A pair of members is compared in the methods that have both. The methods disagree on it if two put it in opposite orders, each by more than any stated margin, and it's otherwise too close to tell if one is within that margin. Signs are counted likewise. A percentage is null where the mean size is within the margin. Agreement between methods doesn't show that they're right.", "quantities": [{"quantity": "segregation energy, in eV: the guest's lowest form at the interface less its lowest in the bulk, so negative where it's bound", "methods_and_checks": [{"for": ["coincidence interface of Al-terminated θ-CuAl2(001) with two sheets of graphene"], "about": "r²SCAN+rVV10 relaxations, from a learned potential's search, with the other methods as single points on those structures, scaled to their own lattices. They're at 0 K, with one guest in a small periodic cell. A guest is kept to its named sort of site, in the bulk too, though it may prefer another. In our tests on 6 cases at interfaces, twice the area moved the lowest segregation energy by 0.04 eV on average (8% of the mean size, and at most 0.11 eV), and the change in the work of separation by 0.07 eV on average (8% of the mean size, and at most 0.18 eV). Harder searches on other potentials found a form over 0.05 eV lower, in the bulk or at the interface, in none of 20 random cases, and on the faces in 4 of 20. None of those tests had a compound wire or SiO2. Too few measurements could be compared to pass or fail our segregation energies at interfaces. Against the only one, a loosely measured enthalpy at Al's interface with Al₂O₃, r²SCAN bound the guest too weakly, by 57% of the measured size."}, {"for": ["coincidence interface of Al-terminated θ-CuAl2(001) with TiN(001)"], "about": "r²SCAN relaxations, from a learned potential's search, with the other methods as single points on those structures, scaled to their own lattices. They're at 0 K, with one guest in a small periodic cell. A guest is kept to its named sort of site, in the bulk too, though it may prefer another. In our tests on 6 cases at interfaces, twice the area moved the lowest segregation energy by 0.04 eV on average (8% of the mean size, and at most 0.11 eV), and the change in the work of separation by 0.07 eV on average (8% of the mean size, and at most 0.18 eV). Harder searches on other potentials found a form over 0.05 eV lower, in the bulk or at the interface, in none of 20 random cases, and on the faces in 4 of 20. None of those tests had a compound wire or SiO2. Too few measurements could be compared to pass or fail our segregation energies at interfaces. Against the only one, a loosely measured enthalpy at Al's interface with Al₂O₃, r²SCAN bound the guest too weakly, by 57% of the measured size."}], "members": [{"member": "coincidence interface of Al-terminated θ-CuAl2(001) with two sheets of graphene", "note": "In RPBE+D4, at the interface, the program questioned a state or an energy (dispersion_reference_change).", "r²SCAN+rVV10": -1.16, "rev-vdW-DF2": -1.0, "RPBE+D4": -1.26}, {"member": "coincidence interface of Al-terminated θ-CuAl2(001) with TiN(001)", "r²SCAN": -0.05, "PBEsol": 0.11, "RPBE": -0.09}]}, {"quantity": "change in the ideal work of separation, in eV for each guest, when the interface is parted into two free faces, with the guest on the face of the wire", "methods_and_checks": [{"for": ["coincidence interface of Al-terminated θ-CuAl2(001) with two sheets of graphene"], "about": "r²SCAN+rVV10 relaxations, from a learned potential's search, with the other methods as single points on those structures, scaled to their own lattices. They're at 0 K, with one guest in a small periodic cell. A guest is kept to its named sort of site, in the bulk too, though it may prefer another. In our tests on 6 cases at interfaces, twice the area moved the lowest segregation energy by 0.04 eV on average (8% of the mean size, and at most 0.11 eV), and the change in the work of separation by 0.07 eV on average (8% of the mean size, and at most 0.18 eV). Harder searches on other potentials found a form over 0.05 eV lower, in the bulk or at the interface, in none of 20 random cases, and on the faces in 4 of 20. None of those tests had a compound wire or SiO2. This sort missed its lab check, of the sign of a guest's effect on adhesion. With the guest in the lowest form that counted on either face, r²SCAN (in some cases r²SCAN+rVV10) had the right sign in 12 of 13 cases where it lowers a measured adhesion, and in 6 of 11 where it raises one (3 of 11 before we found values on oxides' faces unsound, and stopped counting them). With the guest kept on the wire's face those were 9 of 13 and 9 of 11. Most of the measurements are loose, and a bare face can be far more reactive than a real one."}, {"for": ["coincidence interface of Al-terminated θ-CuAl2(001) with TiN(001)"], "about": "r²SCAN relaxations, from a learned potential's search, with the other methods as single points on those structures, scaled to their own lattices. They're at 0 K, with one guest in a small periodic cell. A guest is kept to its named sort of site, in the bulk too, though it may prefer another. In our tests on 6 cases at interfaces, twice the area moved the lowest segregation energy by 0.04 eV on average (8% of the mean size, and at most 0.11 eV), and the change in the work of separation by 0.07 eV on average (8% of the mean size, and at most 0.18 eV). Harder searches on other potentials found a form over 0.05 eV lower, in the bulk or at the interface, in none of 20 random cases, and on the faces in 4 of 20. None of those tests had a compound wire or SiO2. This sort missed its lab check, of the sign of a guest's effect on adhesion. With the guest in the lowest form that counted on either face, r²SCAN (in some cases r²SCAN+rVV10) had the right sign in 12 of 13 cases where it lowers a measured adhesion, and in 6 of 11 where it raises one (3 of 11 before we found values on oxides' faces unsound, and stopped counting them). With the guest kept on the wire's face those were 9 of 13 and 9 of 11. Most of the measurements are loose, and a bare face can be far more reactive than a real one."}], "members": [{"member": "coincidence interface of Al-terminated θ-CuAl2(001) with two sheets of graphene", "note": "In RPBE+D4, at the interface, the program questioned a state or an energy (dispersion_reference_change). In RPBE+D4, on the faces, the program questioned a state or an energy (dispersion_reference_change).", "r²SCAN+rVV10": -0.34, "rev-vdW-DF2": -0.28, "RPBE+D4": -0.27}, {"member": "coincidence interface of Al-terminated θ-CuAl2(001) with TiN(001)", "r²SCAN": -1.56, "PBEsol": -1.43, "RPBE": -1.27}]}]}